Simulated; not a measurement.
{"property": "XPS core-level shifts at a defect", "host": "wurtzite GaN", "formula": "GaN", "space_group": "P6_3mc", "defect": "O on a site of N next to Zn on a site of Ga", "symbol": "O_N–Zn_Ga(0)", "charge": 0, "series": ["Core-level shifts of O in wurtzite GaN", "Core-level shifts of Zn in wurtzite GaN", "Core-level shifts of the host's atoms around a guest on a site of N next to Zn on a site of Ga in wurtzite GaN"], "method": "Every value is calculated by DFT, and not measured, in the plane-wave PAW program VASP 6.6.1. The cell has 156 sites, on a lattice from r²SCAN in our DFT code, with one mean-value k-point, a cutoff of 410 eV, a finer grid for the density than usual and the PAW files Ga_d_GW, N, O and Zn. The start is the lowest state of this charge in an earlier search of many sites, shapes and spins, in r²SCAN and HSE06. Its relaxation is in the meta-GGA r²SCAN, as a closed shell. That state's bonds, charges and core levels are used to choose at most three atoms, within 5.5 Å of the defect. On that structure, r²SCAN, the screened hybrid HSE06 and the GGA PBEsol give each one's binding energy as the difference of two total energies (ΔSCF), without and with a whole core hole. Its electron leaves the cell, the valence electrons relax, and the atoms and the other core electrons are held. The hole has no spin, and there is no spin–orbit coupling. Such an energy holds a constant of the PAW file, so only its shift is given, from a reference in the same supercell. Our own code aligns each cell with the perfect one by its far atoms' core levels, and takes out the potential of a charged defect's images, as Kumagai and Oba's point charges (Phys. Rev. B 89, 195205) in the crystal's calculated static permittivity. Bader charges are from critic2, with the smooth valence density summed in the whole density's basins, so they can differ from all-electron ones. The warm-ups start from neutral atoms' density, which in a charged cell draws a harmless warning from VASP's mixer (BRMIX).", "definitions": "A positive shift is to a higher binding energy. It's that between two peaks of one sample, with one Fermi level, in the limit of few defects. A defect that moves the Fermi level also moves all the peaks together, which isn't counted. A charged defect's own potential is counted, with no screening by free carriers or by a nearby defect of the other sign. The initial-state part is from the Kohn–Sham core level in the ground state, and the screening part is the rest, which is negative where the electrons screen the hole better than at the reference. The final state is the one that an SCF with a closed shell reached, and there are no satellites, widths or intensities. Few atoms lie beside a dilute defect, so a shift doesn't show that its peak could be seen. A small v is a vacancy.", "lab_check": "This method missed its lab check, whose mark was a mean miss of 25%. On 36 shifts of a host's atom with one or two known bonds changed, r²SCAN's mean miss was 0.63 eV, or 56% of the measured shifts' mean size (59% in HSE06 and 52% in PBEsol). Of the 34 that were measured at 0.3 eV or more, it gave 33 the right sign and 1 almost no shift, but it gave the smaller shift of Si–H in silicon the wrong sign. All are lines of O, C, Si, Ge or As, so no metal's line was checked, and none was measured at a lone defect in a bulk crystal. They are of the same bond at a surface, at an interface or in a film, where its strain, screening and charge differ. Our shift was too large in 13 of the 14 where our defect was charged (mostly O–H), and too small in 15 of the 22 where it was neutral. On 6 shifts between two forms of a guest, mostly in heavily doped or implanted samples, r²SCAN's mean miss was 2.55 eV (89%), with every sign right. Most of that miss is from two shifts in SiO₂ between forms of opposite charge, which it made about 2.5 times too large.", "known_error": "In our tests in r²SCAN, a cell about twice as large moved 35 shifts at 16 charged defects by a mean 0.02 eV (1.5% of their mean size) and at most 0.08, and 12 shifts at 6 neutral ones by a mean 0.04 eV (6%) and at most 0.15, at a deep defect in silicon. A cutoff of 600 eV with harder PAW files for the light elements moved 20 shifts by a mean 0.01 eV (0.7%). Like atoms' core levels in the perfect cells differ by up to 0.04 eV, and mostly by under 0.01, so a shift of under 0.1 eV means little. Searching 61 defects again, with three times the random moves, found a lower state at 7 of their 183 stable charges (4%).", "lines": [{"line": "O 1s", "atom": "O1", "which": "the defect's own O", "neighbours_in_r²SCAN": "3 Ga at 1.96 to 1.98 Å and 1 Zn at 2.19 Å", "Bader_charge_in_r²SCAN_e": -1.32, "against": "the line of O_N(+1) in the same crystal", "shift_eV": {"r²SCAN": -0.74, "HSE06": -0.76, "PBEsol": -0.71}, "agreement_between_methods": "The three methods agree on the sign. They span 0.05 eV, or 7% of their mean size.", "parts_in_r²SCAN_eV": {"initial_state": -0.82, "screening": 0.08}, "alignment_and_images_included_in_r²SCAN_eV": -0.37, "reference_sites_in_r²SCAN": [{"neighbours": "4 Ga at 2.03 to 2.04 Å", "Bader_charge_e": -1.32}]}, {"line": "Zn 2p", "atom": "Zn2", "which": "the defect's own Zn", "neighbours_in_r²SCAN": "3 N at 1.98 Å and 1 O at 2.19 Å", "Bader_charge_in_r²SCAN_e": 1.11, "against": "the line of Zn_Ga(-1) in the same crystal", "shift_eV": {"r²SCAN": 0.91, "HSE06": 0.93, "PBEsol": 0.85}, "agreement_between_methods": "The three methods agree on the sign. They span 0.08 eV, or 9% of their mean size.", "parts_in_r²SCAN_eV": {"initial_state": 0.8, "screening": 0.11}, "alignment_and_images_included_in_r²SCAN_eV": 0.33, "reference_sites_in_r²SCAN": [{"neighbours": "4 N at 2.02 Å", "Bader_charge_e": 1.1}]}, {"line": "Ga 2p", "atom": "Ga3", "which": "the Ga whose bonds the defect changes most, or one of several such, which is on or near a site of its own, 2.0 Å from the nearest part of the defect", "neighbours_in_r²SCAN": "3 N at 1.92 to 1.93 Å and 1 O at 1.96 Å", "Bader_charge_in_r²SCAN_e": 1.66, "against": "the line of Ga in the perfect crystal", "shift_eV": {"r²SCAN": 0.45, "HSE06": 0.47, "PBEsol": 0.42}, "agreement_between_methods": "The three methods agree on the sign. They span 0.05 eV, or 11% of their mean size.", "parts_in_r²SCAN_eV": {"initial_state": 0.36, "screening": 0.09}, "alignment_and_images_included_in_r²SCAN_eV": -0.04, "reference_sites_in_r²SCAN": [{"neighbours": "4 N at 1.95 Å", "Bader_charge_e": 1.61}]}], "structure_in_r²SCAN": {"shape": "One O lies on a 4-fold site of N, with 3 Ga at 1.96 to 1.98 Å and 1 Zn at 2.19 Å. One Zn lies on a 4-fold site of Ga, with 3 N at 1.98 Å and 1 O at 2.19 Å. Those two atoms are 2.19 Å apart.", "largest_force_eV_per_Å": 0.03, "triplet_above_the_closed_shell_at_this_structure_and_k_point_eV": 3.09, "nearest_and_most_shifted_atoms": {"columns": "atom, x, y and z (Å from the defect's middle), Bader charge (e), and initial-state shift (eV; Ga 2p, N 1s, O 1s and Zn 2p) from its own site in the perfect crystal, or for one of the defect's own atoms from its reference", "rows": ["O1 -0.894 -0.516 -0.362 -1.32 -0.82", "Zn2 0.894 0.516 0.362 +1.11 +0.80", "Ga3 -2.437 0.483 0.333 +1.66 +0.36", "Ga4 -0.799 -2.352 0.332 +1.66 +0.36", "Ga5 -0.796 -0.460 -2.335 +1.66 +0.36", "N6 0.789 2.360 -0.344 -1.60 -0.41", "N7 2.438 -0.498 -0.343 -1.60 -0.42", "N8 0.791 0.455 2.339 -1.60 -0.38", "Ga9 2.381 3.217 0.316 +1.61 -0.15", "Ga10 3.979 0.448 0.315 +1.61 -0.15", "N11 -3.982 -0.465 -0.321 -1.61 +0.12", "N12 -2.392 -3.218 -0.321 -1.61 +0.12", "N13 -2.388 0.460 -2.903 -1.62 +0.14", "N14 -0.795 -2.300 -2.902 -1.62 +0.14", "Ga15 0.795 2.288 2.919 +1.61 -0.15", "Ga16 2.382 -0.455 2.918 +1.61 -0.15"]}, "references": {"O_N(+1)": "One O lies on a 4-fold site of N, with 4 Ga at 2.03 to 2.04 Å.", "Zn_Ga(-1)": "One Zn lies on a 4-fold site of Ga, with 4 N at 2.02 Å."}, "primitive_cell_Å": ["3.1839 0.0000 0.0000", "-1.5920 2.7574 0.0000", "0.0000 0.0000 5.1846"], "supercell_matrix": [[3, -1, 1], [-2, -3, 2], [1, -2, -2]], "nearest_image_Å": 12.6}, "run_times": ["r²SCAN relaxation in VASP, with core levels and a triplet's single point, 3 runs (156 atoms): 846 to 1,274 s each on 16 vCPUs (AMD EPYC, Intel Xeon).", "r²SCAN relaxation of the perfect cell in VASP, with core levels (156 atoms): 701 s on 16 vCPUs (AMD EPYC).", "r²SCAN single point in VASP, and its Bader charges in critic2, 4 runs (156 atoms): 572 to 937 s each on 16 vCPUs (AMD EPYC, Intel Xeon).", "r²SCAN single points without a core hole and with each, in VASP, from a semilocal warm-up, 5 runs (156 atoms): 970 to 2,567 s each on 16 vCPUs (AMD EPYC).", "HSE06 single point without a core hole, in VASP, from a semilocal warm-up, 4 runs (156 atoms): 2,416 to 3,015 s each on 16 vCPUs (AMD EPYC).", "HSE06 single point with a core hole, in VASP, from a semilocal warm-up, 7 runs (156 atoms): 1,786 to 3,737 s each on 16 vCPUs (AMD EPYC, Intel Xeon).", "PBEsol single points without a core hole and with each, in VASP, from a semilocal warm-up, 5 runs (156 atoms): 486 to 1,243 s each on 16 vCPUs (AMD EPYC).", "PBEsol single point without a core hole, in VASP, from a semilocal warm-up (156 atoms): 181 s on 16 vCPUs (Intel Xeon)."]}